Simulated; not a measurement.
{"formula": "CuInO2", "space_group": "R-3m", "property": "core-level shift in X-ray photoemission", "of": {"line": "Cu 2p", "reference": "copper, in space group 225"}, "method": {"name": "r²SCAN without spin–orbit coupling, with a core electron taken out of one atom in a supercell of 64 atoms, and the valence electrons relaxed (ΔSCF). Our own script subtracts the reference crystal's result", "program": "VASP 6.6.1, with our DFT code and pydefect 0.10.1 for a charged supercell's images", "known_error": "In our tests on 16 lines of oxides with a gap, 11 shifts were 0.4 to 1.5 eV above the measured ones, by 1.1 on average, and the others, which were Ti's and those of the narrow-gap Bi₂O₂Se, were up to 0.8 below them."}, "notes": ["The hole leaves the supercell charged. The screening part includes a correction of +0.43 eV for its periodic images, with the electrons' permittivity of 4.4 to 5.3 that our DFT code gives in r²SCAN.", "Counted from the valence band's top, as the known error's measurements of such crystals are too, a shift tells as much of that top as of the atom's charge. Counted from the Fermi level, as most spectra are, the line would lie higher by up to that top's real distance from the conduction band. The top is r²SCAN's, whose error differs between kinds of state, so a small shift between two crystals with unlike tops may be the functional's.", "A positive shift is a higher binding energy than the reference's. The initial-state part is from the level's depth in the ground state, and the screening part is positive where the hole is screened less well than in the reference. Satellites, vibrations and surfaces are left out.", "The level's depth is from the crystal's own cell, and the screening part from two runs of the supercell with the same settings, with the hole and without. There the hole's atom is a species of its own, and the others may have softer PAW files.", "The reference was calculated at its measured structure.", "The remaining notes are on the crystal's structure and ground state.", "r²SCAN binds monovalent Cu in oxides too weakly against divalent Cu and the metal, by about 0.1 eV for each Cu atom in our test against measurement. So it makes Cu₂O unstable against CuO and Cu, though the real one is stable.", "r²SCAN puts Cu's and Ag's filled d levels too high, so such a compound's gap is typically 0.8 to 1.5 eV too narrow, and can close."], "values": {"binding_energy_from_the_valence_band_top_eV": 932.12, "binding_energy_shift_eV": -0.58, "initial_state_part_eV": -1.75, "screening_part_eV": 1.17, "counted_from": "the valence band's top", "reference_counted_from": "the Fermi level"}, "structure": {"cell": {"a": 3.307, "c": 17.317}, "sites": [["Cu", "3a", 0, 0, 0], ["In", "3b", 0, 0, 0.5], ["O", "6c", 0, 0, 0.1056]], "relaxed_in": "r²SCAN", "starting_structure": "a measured one from the Crystallography Open Database"}, "ground_state": {"method": "r²SCAN", "program": "our DFT code", "energy_above_hull_meV_per_atom": 21, "magnetic_order": "none"}, "run_times": {"this_property": ["Our DFT code, r²SCAN DFPT permittivity and Born charges with their ground state (4 atoms, 578 k-points): 55 s on 4 vCPUs (AMD EPYC).", "pydefect, image-charge correction: 1 s on 4 vCPUs (AMD EPYC).", "Its runs, timed or not, include those on its reference."]}}